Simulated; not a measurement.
{"formula": "ZrCo5", "space_group": "P6/mmm", "property": "magnetocrystalline anisotropy and orbital moments", "method": {"name": "r²SCAN with spin–orbit coupling, in the projected form, by second variation, summed by tetrahedra, without the spins' canting", "program": "dft", "known_error": "On 20 ferromagnetic metals in our tests, given their measured structures and orders, it had the measured easy direction for 16 and the anisotropy constant within a factor of two for 10, but another order can reverse its sign. r²SCAN has no unique form for spins that can tilt. On 60 random magnets with small cells, in the DFT code but with smearing, older PAW data and coarser k-meshes, the spin–orbit part in its multicollinear form, which we trust less, differed from the projected form's by a median of 21%, and had the other sign for 6."}, "notes": ["The anisotropy field is 2K/M, the magnetic hardness is √(K/μ₀M²), and the bound on the energy product is for a coercivity as large as that field.", "The anisotropy is for 0 K, and includes the dipolar energy. We haven't tested the orbital moments against measurements.", "An element's sites are numbered as they come in the structure.", "The remaining notes are on the crystal's structure and ground state.", "r²SCAN puts the magnetic metals Cr, Fe and Co too low in energy beside many of their compounds, so one that has been made can seem unstable, most of all where that element is among its competing phases.", "r²SCAN can give a metal moments that are too large, or that the real one lacks, and can choose the wrong order."], "structure": {"cell": {"a": 4.757, "c": 3.952}, "sites": [["Zr", "1a", 0, 0, 0], ["Co", "2c", "1/3", "2/3", 0], ["Co", "3g", 0.5, 0, 0.5]], "relaxed_in": "r²SCAN", "starting_structure": "a calculated one from the Alexandria database"}, "values": {"anisotropy_constant_MJ_per_m3": 2.38, "anisotropy_energy_meV_per_magnetic_atom": 0.23, "easy_axis": "c", "direction_is_clear_of_the_k_point_error": true, "anisotropy_field_T": 5.3, "magnetic_hardness_parameter": 1.54, "bound_on_the_energy_product_kJ_per_m3": 250, "spin_magnetisation_T": 1.12, "orbital_moments_μB": {"spins along c": {"Zr": -0.025, "Co1": 0.085, "Co2": 0.092}, "spins along a": {"Zr": -0.028, "Co1": 0.082, "Co2": 0.078}}}, "ground_state": {"method": "r²SCAN", "program": "dft", "energy_above_hull_meV_per_atom": 73, "magnetic_order": "ferromagnetic"}, "notes_on_the_results": {"notes": ["Spin–orbit coupling is added to the collinear state by second variation. In r²SCAN the spin moments within atomic spheres are Zr −0.44, Co1 1.67, Co2 1.84 μB. The magnetic atoms are taken to be those of Co1 and Co2.", "The easy axis is c. Spins at right angles to it, along a, cost 0.230 meV per magnetic atom more, so K = 2.38 MJ/m³, to within about 0.06 from the k-points and how they are summed.", "In meV per magnetic atom, the energy along a less that along c is made of +0.218 from spin–orbit coupling in second variation with smearing, −0.002 from removing the smearing and +0.014 from the dipolar fields between the atoms (without a sample's shape). Half the change in each element's spin–orbit energy is Zr +0.003, Co +0.210. That splits what two elements cause together equally between them, and would add up to the first part if second order were exact.", "Orbital moments are means over a site's atoms, projected on orthogonalised (Löwdin) atomic orbitals, in second variation, and positive where parallel to the atom's spin.", "The dipolar part is summed over the spin density of the run without spin–orbit coupling. It leaves out each atom's field on itself, taking an atom to be all the points that lie nearest to it. With touching spheres as the atoms, it would be +0.015 meV per magnetic atom, in place of +0.014.", "In its projected form, r²SCAN sees the spin density only along the direction that is being tested, so a tilt of the spins away from that direction has no exchange field. Symmetry lets the spins cant when they lie along some of these directions. The projected form leaves out the energy of that canting, which can exceed the whole anisotropy, and reverse its sign.", "By the DFT code's own check, the state without spin–orbit coupling may be unstable. No lower one was sought, and it could have another anisotropy.", "The finest k-mesh has 5,120 points. The directions' energies are summed on it by tetrahedra, which have no smearing but converge more slowly with the k-mesh. The density, the spin and orbital moments and the elements' shares have a Gaussian smearing of 0.1 eV. The PAW data and the cutoff, of 561 eV, are the defaults of the DFT code.", "The remaining notes are on the crystal's structure and ground state.", "Another structure of this formula, one built by analogy with a form of ZrNi₅, in space group F-43m, lies 21 meV per atom below the crystal."]}, "run_times": {"this_property": ["r²SCAN single point (6 atoms, 640 k-points, spin-polarised): 31 s on 4 vCPUs (Intel Xeon).", "NumPy and SciPy, dipolar sum over the spin density: 6 s on 4 vCPUs (Intel Xeon).", "r²SCAN single point with force-theorem magnetic anisotropy, continued from the converged state (6 atoms, 640 k-points, 5,120-point k-mesh for the non-self-consistent bands, spin-polarised): 4.1 min on 4 vCPUs (Intel Xeon).", "Together these used 19 vCPU-minutes."]}}